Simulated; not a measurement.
{"formula": "BaGe", "space_group": "Cmcm", "property": "Seebeck coefficient against doping and temperature", "of": {"carriers": "electrons"}, "method": {"name": "Boltzmann equation at a constant relaxation time, on HSE06's bands with spin–orbit coupling, as our own script fitted them to its levels and r²SCAN's", "program": "The DFT code and BoltzTraP2 26.3.1", "known_error": "In our tests on five undoped semimetals at 300 K, it had the wrong sign in two, and missed the measured coefficients by 8 to 79 μV/K, while it gave another, Fe₂VAl, a false gap of about 1 eV. In later tests with the DFT code on ScAs and WSi₂, whose bands overlap by over 1 eV, it had the right signs, and missed their small coefficients by up to 7 μV/K. Our only test on a doped crystal whose bands overlap by over 0.1 eV in r²SCAN was Cu₃SbSe₄, which is really a semiconductor, and there it missed measured coefficients by up to 370 μV/K."}, "notes": ["BoltzTraP2 interpolated the bands from 811 k-points that symmetry leaves distinct, and misses further points near the edges by about 8 meV.", "Each mass is that of one parabolic band with as many electrons and the same conductivity or Seebeck coefficient. Those are of the electrons alone, and count the undoped crystal's own among them.", "The values without an axis are for grains of all orientations side by side.", "While one sign of carrier conducts, the coefficient depends on how the relaxation time changes with energy, and not on its length. The second set of values has scattering in proportion to the density of states, which in doped crystals missed measurements by more, nearly always falling short, and sometimes had the wrong sign. Among undoped semimetals it had the measured sign in CoSi, NbP, NbAs, TaAs and ScAs, but on r²SCAN's bands not in Fe₂VAl.", "Doping only moves the Fermi level in the static crystal's bands, which is crude at 10²¹ per cm³. Phonon drag and polarons are left out, and whether the crystal can be so doped or so heated isn't calculated."], "caution": "Some of these results are doubtful; see the notes after them.", "structure": {"cell": {"a": 5.08, "b": 12.061, "c": 4.322}, "sites": [["Ba", "4c", 0, 0.1365, 0.25], ["Ge", "4c", 0, 0.4361, 0.25]], "relaxed_in": "r²SCAN", "starting_structure": "a measured one from the Crystallography Open Database"}, "values": {"net_doping_per_cm3": [1e+18, 1e+19, 1e+20, 1e+21], "seebeck_coefficient_microvolt_per_K": {"300 K": [-7, -7, -9, -16], "600 K": [-11, -11, -14, -33], "900 K": [-16, -16, -20, -46]}, "seebeck_coefficient_with_scattering_by_density_of_states_microvolt_per_K": {"300 K": [33, 33, 27, 7], "600 K": [45, 45, 45, 24], "900 K": [43, 44, 45, 41]}, "seebeck_coefficient_by_axis_microvolt_per_K": {"a": {"300 K": [-1, -1, 0, -11], "600 K": [-3, -3, -4, -22], "900 K": [-6, -6, -8, -30]}, "b": {"300 K": [-63, -63, -60, -36], "600 K": [-98, -98, -97, -76], "900 K": [-129, -129, -128, -109]}, "c": {"300 K": [-4, -4, -6, -13], "600 K": [-4, -5, -8, -28], "900 K": [-7, -7, -11, -38]}}, "conductivity_over_relaxation_time_1e18_per_ohm_m_s": {"300 K": [73, 73, 74, 92], "600 K": [76, 76, 77, 93], "900 K": [80, 80, 81, 96]}, "conductivity_over_relaxation_time_by_axis_1e18_per_ohm_m_s": {"a": {"300 K": [72, 72, 72, 75], "600 K": [72, 72, 73, 79], "900 K": [75, 75, 75, 82]}, "b": {"300 K": [16, 16, 18, 40], "600 K": [17, 17, 19, 39], "900 K": [18, 19, 20, 39]}, "c": {"300 K": [130, 130, 130, 160], "600 K": [140, 140, 140, 160], "900 K": [150, 150, 150, 170]}}, "undoped_seebeck_coefficient_microvolt_per_K": {"300 K": -7, "600 K": -11, "900 K": -16}, "undoped_seebeck_coefficient_with_scattering_by_density_of_states_microvolt_per_K": {"300 K": 33, "600 K": 45, "900 K": 43}, "undoped_seebeck_coefficient_by_axis_microvolt_per_K": {"a": {"300 K": -1, "600 K": -3, "900 K": -6}, "b": {"300 K": -63, "600 K": -98, "900 K": -129}, "c": {"300 K": -4, "600 K": -4, "900 K": -7}}, "undoped_conductivity_over_relaxation_time_1e18_per_ohm_m_s": {"300 K": 73, "600 K": 76, "900 K": 80}, "undoped_conductivity_over_relaxation_time_by_axis_1e18_per_ohm_m_s": {"a": {"300 K": 72, "600 K": 72, "900 K": 75}, "b": {"300 K": 16, "600 K": 17, "900 K": 18}, "c": {"300 K": 130, "600 K": 140, "900 K": 150}}, "undoped_carriers_of_each_sign_per_cm3": {"300 K": 2.9e+20, "600 K": 3.4e+20, "900 K": 4.1e+20}, "fermi_level_above_the_conduction_band_bottom_eV": {"300 K": [0.33, 0.33, 0.34, 0.47], "600 K": [0.31, 0.32, 0.33, 0.45], "900 K": [0.3, 0.3, 0.31, 0.44]}, "conductivity_mass_in_electron_masses": {"300 K": [0.3, 0.3, 0.32, 0.43], "600 K": [0.33, 0.33, 0.35, 0.45], "900 K": [0.38, 0.38, 0.39, 0.48]}, "seebeck_mass_in_electron_masses": {"300 K": [0.91, 0.91, 0.99, 1.4], "600 K": [0.95, 0.96, 1.0, 1.4], "900 K": [1.1, 1.1, 1.1, 1.5]}, "highest_power_factor_over_relaxation_time_1e10_W_per_m_K2_s": {"300 K": 2.3, "600 K": 10, "900 K": 20}, "doping_at_that_power_factor_per_cm3": {"300 K": 1e+21, "600 K": 1e+21, "900 K": 1e+21}, "seebeck_coefficient_at_that_power_factor_microvolt_per_K": {"300 K": -16, "600 K": -33, "900 K": -46}, "overlap_of_these_bands_eV": 0.59}, "ground_state": {"method": "r²SCAN", "program": "dft", "energy_above_hull_meV_per_atom": 0, "magnetic_order": "none"}, "notes_on_the_results": {"notes": ["The bands are r²SCAN's, corrected by a fit to HSE06's own levels at 84 k-points. Near the edges the fit misses a point that is left out of it by about 7 meV, on average.", "The bands have an overlap of 0.59 eV, against an overlap of 0.50 eV in r²SCAN with spin–orbit coupling. A narrow gap or an overlap can change much with the method, and these results with it.", "Within 0.3 eV of their bottom, the conduction bands have minima at a point near k = (0.21, 0.98, 0) (2 valleys), at a point near k = (0, 0.12, 0.36) (2 valleys, 0.26 eV higher) and at the zone-boundary point k = (0, 1, 0) (one valley, 0.28 eV higher). Here k is in the reciprocal axes of the conventional cell. Valleys with a barrier of under 15 meV between them count as one.", "If the real crystal has a gap, even HSE06 may leave it too narrow or closed, since the structure was relaxed without one, which can move the bonds that set it.", "The undoped crystal's own electrons and holes change the coefficient by 10 μV/K or more up to 10²¹ per cm³ at 300 K, up to 10²¹ at 600 K and up to 10²¹ at 900 K, and the second set's often at heavier doping and lower temperature too. Those values hang on the overlap, and on giving electrons and holes the same relaxation time.", "The undoped values hang on the overlap, and the coefficient above all on the assumption that electrons and holes have the same relaxation time. At 300, 600 and 900 K the two sets disagree even in its sign, so the bands alone don't settle it.", "The highest power factor is sought among the dopings of 10¹⁷ to 10²¹ per cm³ that give the coefficient the carriers' own sign, and leave the Fermi level within 0.5 eV of the overlap. At 300, 600 and 900 K it is still rising at one of those limits. At 300, 600 and 900 K its coefficient is under 100 μV/K in size, so the carriers' own conduction of heat would leave a poor thermoelectric."]}, "run_times": {"this_property": ["r²SCAN+SOC single point with band energies, 9 runs (4 atoms, 384 k-points): from 10 s (bands at 16 k-points) to 21 s (bands at 134 k-points) on 16 vCPUs (AMD EPYC), summing to 2.4 min.", "Gaussian-process model of a hybrid's correction to the bands, 4 runs: 2 to 3 s each on 4 vCPUs (AMD EPYC), summing to 9 s.", "HSE06+SOC single point with band energies, 3 runs (4 atoms, 48 k-points, light settings): from 5.0 min (bands at 20 k-points) to 6.5 min (bands at 28 k-points) on 16 vCPUs (AMD EPYC), summing to 17 min.", "BoltzTraP2, band interpolation and Boltzmann transport (4 atoms, 5 bands, 811 irreducible k-points): 35 s on 4 vCPUs (AMD EPYC).", "BoltzTraP2, band interpolation and search for valleys (4 atoms, 5 bands, 811 irreducible k-points): 30 s on 4 vCPUs (AMD EPYC).", "Together these used 5.2 vCPU-hours."]}}